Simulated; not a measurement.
{"formula": "Sr3Au4Ga2", "space_group": "C2/m", "property": "relaxed structure and formation energy", "method": {"name": "r²SCAN", "program": "dft", "known_error": "On alloys and other crystals with few anions or none in our tests, it missed measured formation enthalpies by 0.05 eV per atom and volumes by 1.5% on average. Its competing phases and elements may have used any of our builds. Put on one zero, their energies agreed within 0.13 meV per atom in nine of ten, but about one magnetic run in fifty ended in another state."}, "notes": ["A learned potential took the relaxation's first steps, and DFT finished it. No distortion of lower symmetry was looked for, except any that an order of spins or orbitals brings, so the crystal may be unstable against one.", "The values with spin–orbit coupling rest on a further run, with no atom moved. All the others leave it out.", "The hull is built from a list of measured and predicted phases of these elements, in the same method. Most of those were relaxed by a learned potential and then loosely by DFT, which in a few left the potential's cell as it was.", "In our tests the cohesive energies of 22 transition metals missed by 0.4 eV per atom on average, and a compound carries its elements' errors in proportion.", "The states at the Fermi level are averaged over about 0.1 eV.", "A label such as Sr1 counts that element's sites, in the structure's order.", "The formation energy is relative to fcc Sr (ferromagnetic in r²SCAN, unlike the real metal; the moments lower that metal by about 8 meV per Sr atom), fcc Au and α-Ga.", "Our list of phases has no other structure of this formula, so none was compared."], "structure": {"cell": {"a": 11.271, "b": 4.665, "c": 9.024, "beta": 110.83}, "sites": [["Sr", "2a", 0, 0, 0], ["Sr", "4i", 0.3663, 0, 0.309], ["Au", "4i", 0.1054, 0, 0.4161], ["Au", "4i", 0.2789, 0, 0.9236], ["Ga", "4i", 0.3366, 0, 0.667]], "relaxed_in": "r²SCAN", "before_relaxation": {"source": "a calculated one from the Open Quantum Materials Database", "space_group": "C2/m", "cell": {"a": 11.313, "b": 4.726, "c": 9.085, "beta": 110.41}, "sites": [["Sr", "2a", 0, 0, 0], ["Sr", "4i", 0.3636, 0, 0.3091], ["Au", "4i", 0.1011, 0, 0.4158], ["Au", "4i", 0.2797, 0, 0.9243], ["Ga", "4i", 0.3386, 0, 0.6673]]}}, "values": {"formation_energy_eV_per_atom": -0.743, "energy_above_hull_meV_per_atom": 5, "cohesive_energy_eV_per_atom": 3.49, "band_gap_eV": 0.0, "states_at_fermi_level_per_eV_per_atom": 0.53, "unenhanced_sommerfeld_coefficient_mJ_per_K2_per_mol_of_atoms": 1.25, "density_g_per_cm3": 8.91, "volume_Å3_per_atom": 24.63, "magnetic_order": "none", "formation_energy_with_spin_orbit_eV_per_atom": -0.752, "band_gap_with_spin_orbit_eV": 0.0, "states_at_fermi_level_with_spin_orbit_per_eV_per_atom": 0.53, "dimensions_of_bonding": 3, "is_polar": false, "nearest_neighbours_Å": {"Au–Ga": 2.6, "Sr–Au": 3.17}, "neighbours": {"Sr1": "8 Au (4 at 3.30, 2 at 3.45 and 2 at 3.51 Å) and 4 Ga at 3.73 Å", "Sr2": "8 Au at 3.17 to 3.43 Å, 4 Ga (1 at 3.28, 2 at 3.33 and 1 at 3.36 Å) and 1 Sr at 3.68 Å", "Au1": "3 Ga (2 at 2.60 and 1 at 2.78 Å), 1 Au at 3.24 Å and 6 Sr at 3.34 to 3.51 Å", "Au2": "1 Ga at 2.62 Å, 2 Au at 2.90 Å and 6 Sr at 3.17 to 3.45 Å", "Ga": "4 Au (2 at 2.60, 1 at 2.62 and 1 at 2.78 Å) and 6 Sr at 3.28 to 3.73 Å"}, "shortest_distances_of_other_pairs_Å": {"Ga–Ga": 3.76}, "lowest_mixture_of_other_formulas": [{"formula": "SrAuGa", "space_group": "Imm2", "share_of_atoms": 0.667, "formation_energy_eV_per_atom": -0.726, "structure_is_from": "OQMD"}, {"formula": "SrAu2", "space_group": "Imma", "share_of_atoms": 0.333, "formation_energy_eV_per_atom": -0.793, "structure_is_from": "the Materials Project"}], "energy_above_that_mixture_meV_per_atom": 5}, "notes_on_the_results": {"notes": ["The relaxed crystal is itself among the listed phases, one from OQMD.", "No lower state came from starting with parallel spins."]}, "run_times": {"relaxation_and_ground_state": ["The learned potential PET-MAD, first guess at the structure, which DFT may not use (9 atoms): 12 s on 4 vCPUs (AMD EPYC).", "r²SCAN single point, 2 runs (9 atoms): 14 s (50 k-points, spin-polarised) and 17 s (180 k-points, light settings) on 4 vCPUs (AMD EPYC).", "r²SCAN single point, 3 runs (9 atoms): from 9 s (180 k-points, spin-polarised, light settings) to 12 s (480 k-points) on 16 vCPUs (AMD EPYC), summing to 31 s.", "r²SCAN relaxation, 2 runs (9 atoms, 5 steps): 14 s (192 k-points) and 26 s (480 k-points) on 16 vCPUs (AMD EPYC).", "r²SCAN single point with band energies (9 atoms, 240 k-points, bands at 264 k-points): 21 s on 16 vCPUs (AMD EPYC).", "r²SCAN single point with density of states (9 atoms, 100 k-points, 800-point k-mesh for the density of states): 13 s on 16 vCPUs (AMD EPYC).", "r²SCAN+SOC single point with density of states (9 atoms, 100 k-points, 800-point k-mesh for the density of states): 46 s on 16 vCPUs (AMD EPYC).", "Together these used 43 vCPU-minutes."]}}